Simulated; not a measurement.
{"formula": "Ba3Sn2P4", "space_group": "P2_1/c", "property": "band gap", "method": {"name": "HSE06, without phonons or spin–orbit coupling, but for the values that name the coupling", "program": "dft", "known_error": "In our tests on 150 semiconductors to which it gave 1 to 4 eV, HSE06 missed the measured gap by 0.3 eV on average, and was up to about 1 eV too narrow in ionic ones."}, "notes": ["HSE06's band edges were sought on its k-mesh, at points where the ground state's bands lie at or near their edges, and where its own levels pointed to a narrower gap. So a place that symmetry doesn't fix is usually taken from those bands, and is only rough.", "The change that spin–orbit coupling makes to the gap is from HSE06 made self-consistent with it.", "Coordinates of k are in the reciprocal axes of the conventional cell."], "values": {"band_gap_eV": 1.34, "gap_type": "indirect", "valence_top_at": "near k = (0.42, 0, −0.08)", "conduction_bottom_at": "Γ", "least_direct_gap_eV": 1.43, "least_direct_gap_at": "Γ", "band_gap_with_spin_orbit_eV": 1.34, "least_direct_gap_with_spin_orbit_eV": 1.43}, "structure": {"cell": {"a": 7.906, "b": 19.331, "c": 7.878, "beta": 112.82}, "sites": [["Ba", "4e", 0.1813, 0.1955, 0.0515], ["Ba", "4e", 0.233, 0.0614, 0.5481], ["Ba", "4e", 0.2968, 0.688, 0.9302], ["Sn", "4e", 0.2276, 0.5055, 0.5542], ["Sn", "4e", 0.3542, 0.6203, 0.413], ["P", "4e", 0.0268, 0.5571, 0.7099], ["P", "4e", 0.0694, 0.6793, 0.1989], ["P", "4e", 0.4421, 0.1897, 0.8166], ["P", "4e", 0.4688, 0.072, 0.2811]], "relaxed_in": "r²SCAN+rVV10", "starting_structure": "a measured one from the Crystallography Open Database"}, "ground_state": {"method": "r²SCAN+rVV10", "program": "dft", "energy_above_hull_meV_per_atom": 0, "band_gap_eV": 0.97, "band_gap_with_spin_orbit_eV": 0.96, "magnetic_order": "none"}, "run_times": {"this_property": ["HSE06 single point with band energies, 2 runs (36 atoms, 6 k-points): 36 s (bands at 1 k-point) and 78 s (bands at 7 k-points) on 32 vCPUs (AMD EPYC).", "HSE06+SOC single point with band energies (36 atoms, 6 k-points, bands at 1 k-point): 8.7 min on 32 vCPUs (Intel Xeon).", "Together these used 5.7 vCPU-hours."]}}